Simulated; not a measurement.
{"material": "amorphous SiO₂/largely crystalline HfO₂ with an oxide layer of 50% Ba and 50% Sc", "family": "dipole layers between amorphous silica and largely crystalline hafnia", "design": {"dopant": "Sc", "codopant": "Ba", "share": 50}, "added_cations_1e14_per_cm2": {"Ba": 3.63, "Sc": 3.63}, "method": "Learned potentials made this structure. NEP89 quenched the two films, and PET-MAD relaxed them, and then, with every mass set to 25 u, melted the middle of the stack at 5000 K, held it at 3200 K for 4.5 ps, cooled it to 1400 K in 9 ps and then to 100 K, and relaxed it. r²SCAN at 500 eV (PAW, Γ point, dipole correction) then relaxed it for up to 12 steps, towards 0.12 eV/Å. Atoms tagged 0 stayed where the potentials put them, and those tagged 2 moved as one body. The undoped stacks' and crystalline oxides' values were calculated beforehand in the DFT code, with the same PAW files. A threshold shift is the vacuum step of a blank, which is the same stack with a layer of HfO₂, less this stack's.", "check_against_measurements": "This method missed its check: for six elements, differences between mean shifts were 0.32 V off, where 0.25 was allowed and predicting no change gives 0.44. That supports a large change's direction, and not its size. The other quantities are unchecked. No measured shift was compared for Ba. Measured with Sc alone, in other stacks: −0.05 V for a whole film of its oxide, with fixed charge taken out (Adachi et al., ECS Transactions 11(4), 157, 2007).", "limits": "There is no silicon channel, gate metal or fixed charge, and the layer was put at the interface by hand. The potentials have no explicit long-range electrostatics. PET-MAD's energies favour large dipoles more than r²SCAN's do, so it probably exaggerates differences between layers. The slab's free faces can set its gap. The melt's height is fixed by an assumed volume for each oxide, which the added thickness mostly repeats.", "note": "This is one small glass. Its step scatters from glass to glass by 0.6 to 1.2 V, depending on the layer, so only the mean of many is a prediction. A state's shares are as the DFT code divides it among the atoms, and another division would give other shares.", "zero_of_the_shifts": "The blank only adds HfO₂ to HfO₂, which should shift nothing, yet its vacuum step lies 0.26 ± 0.05 V from that of the stack with no layer, for an unknown cause. So the zero of these shifts is unsure by about that much, and those from the blank were mostly more negative than the measured ones.", "threshold_shift_of_all_cells_V": {"mean": -0.88, "standard_error": 0.081, "cells": 128, "mean_from_the_stack_with_no_layer": -0.615}, "r2SCAN": {"vacuum_step_hafnia_less_silica_eV": -0.248, "slab_gap_eV": 4.281, "highest_filled_state_shares": {"O": 0.95, "Si": 0.0, "Hf": 0.05, "Ba": 0.0, "Sc": 0.0}, "lowest_empty_state_shares": {"O": 0.67, "Si": 0.23, "Hf": 0.01, "Ba": 0.06, "Sc": 0.02}, "threshold_shift_V": -0.548, "largest_force_left_eV_per_angstrom": 0.075, "dopants": {"Ba": {"effective_coordination_number": 5.14, "oxygen_bond_angstrom": 2.657, "share_of_its_oxygens_on_Si": 0.57, "share_of_its_oxygens_on_Hf": 0.52}, "Sc": {"effective_coordination_number": 5.09, "oxygen_bond_angstrom": 2.077, "share_of_its_oxygens_on_Si": 0.44, "share_of_its_oxygens_on_Hf": 0.67}}, "Si_O_Si_bridges": 41, "oxygens_on_one_Si": 14, "O_O_bonds": 0}, "structure_from_the_learned_potentials": {"cell_angstrom": [10.5, 10.5, 29.0], "elements": "O Si O O Si O O O Si O O O Si Si O O Si O O Si Si Si O O O O O O O Si Si O O Si O Si Si O Si O O O O O O O Si O O Si O Si O Si O Si O O O Si O O O Si O O Si Si O O O O O O Hf O O Hf O Hf O Hf O O Hf O O O O O O Hf O O Hf Hf O O Hf O Hf O O O O O O Hf Hf Hf O Hf O Hf Hf O Hf O O O O Hf O O O Hf Hf O O Hf O O O Hf O O Hf O O O Hf O O O O Ba O Sc Ba Sc O Sc Ba O O O Ba Sc O O O O", "tags": "111010011110011110000000011011011100110100001000111110100110100100001011222122221211212122112121111122112111112221121122112212211222121112221221111111111111111111", "positions_angstrom": [[0.016, 8.758, 12.489], [1.416, 8.864, 13.331], [6.007, 6.224, 9.094], [5.727, 4.44, 7.257], [2.56, 8.32, 10.649], [9.86, 3.636, 5.857], [4.069, 10.345, 7.596], [5.273, 1.082, 12.995], [2.105, 0.797, 10.716], [6.811, 3.76, 9.537], [2.052, 9.767, 10.159], [3.89, 1.062, 5.254], [5.192, 7.603, 6.041], [6.297, 2.312, 12.627], [0.965, 4.654, 9.83], [3.294, 5.683, 9.012], [1.642, 5.884, 9.156], [2.062, 2.992, 5.606], [9.553, 6.292, 6.015], [6.739, 4.906, 8.415], [4.602, 10.347, 6.051], [10.162, 10.208, 6.483], [0.714, 2.523, 7.794], [4.682, 3.587, 5.169], [3.867, 2.398, 7.512], [0.266, 5.803, 16.309], [2.38, 1.207, 12.226], [0.279, 1.008, 5.686], [8.727, 1.996, 9.123], [8.67, 8.769, 9.318], [3.622, 2.554, 5.892], [1.538, 7.192, 10.18], [7.987, 9.566, 12.802], [10.041, 4.763, 15.24], [6.201, 0.14, 6.218], [4.479, 6.776, 8.885], [9.066, 9.062, 11.768], [0.744, 1.546, 10.169], [4.22, 1.172, 8.538], [3.413, 1.335, 9.884], [7.399, 4.626, 5.281], [4.439, 8.884, 5.344], [8.222, 4.952, 7.728], [5.248, 6.187, 5.247], [5.864, 1.333, 8.976], [1.017, 6.368, 7.723], [5.783, 4.693, 5.665], [9.318, 7.638, 8.351], [3.404, 5.336, 13.494], [4.822, 4.519, 13.531], [2.658, 8.527, 12.26], [7.037, 5.553, 15.236], [1.68, 10.167, 14.28], [8.778, 4.847, 6.182], [7.397, 2.556, 13.753], [7.301, 9.563, 6.721], [8.658, 9.953, 5.942], [4.492, 3.218, 14.477], [6.965, 6.808, 16.205], [10.303, 7.266, 7.107], [7.036, 1.78, 11.222], [10.142, 0.188, 8.037], [4.367, 7.405, 7.412], [7.158, 2.185, 9.648], [7.586, 9.566, 8.324], [0.325, 8.695, 6.453], [10.347, 1.604, 8.805], [0.586, 2.57, 6.178], [8.573, 5.288, 14.73], [6.732, 8.081, 6.318], [9.451, 9.843, 10.323], [4.083, 7.94, 10.042], [8.746, 9.383, 21.816], [5.246, 6.66, 22.016], [1.747, 8.134, 23.401], [8.432, 10.411, 18.018], [3.488, 1.738, 23.825], [10.493, 0.298, 22.295], [5.24, 4.131, 21.819], [10.493, 5.547, 22.302], [8.649, 5.211, 18.15], [5.249, 8.133, 23.406], [6.508, 1.487, 16.398], [4.196, 9.765, 15.009], [6.994, 0.296, 22.302], [3.587, 5.02, 20.118], [6.992, 1.736, 23.83], [3.501, 0.025, 20.147], [10.496, 9.429, 23.768], [1.744, 6.66, 22.013], [1.708, 5.592, 18.462], [8.705, 3.808, 19.635], [1.743, 1.41, 22.009], [5.331, 5.108, 18.113], [8.74, 2.883, 23.406], [1.76, 9.294, 19.712], [2.411, 2.55, 18.761], [3.32, 7.913, 19.619], [6.934, 1.273, 18.485], [0.252, 8.017, 19.424], [1.741, 2.882, 23.403], [7.0, 9.43, 23.779], [6.96, 5.31, 20.128], [6.991, 10.5, 20.182], [3.496, 6.99, 23.825], [7.043, 8.012, 19.87], [1.592, 7.719, 14.466], [5.415, 3.97, 19.786], [2.207, 5.892, 15.163], [4.697, 3.308, 16.504], [10.493, 1.735, 23.826], [3.494, 5.547, 22.3], [8.745, 6.66, 22.014], [5.241, 9.049, 19.675], [1.612, 4.028, 19.744], [8.743, 1.413, 22.013], [10.294, 6.38, 18.326], [8.735, 7.747, 18.049], [3.498, 9.432, 23.777], [10.498, 6.987, 23.83], [10.448, 2.883, 19.656], [8.786, 9.22, 19.573], [5.252, 9.38, 21.82], [5.244, 1.409, 22.016], [5.062, 2.486, 18.416], [8.747, 8.134, 23.403], [6.994, 5.545, 22.304], [10.326, 5.356, 20.154], [2.102, 10.009, 17.776], [3.494, 0.296, 22.299], [6.984, 4.178, 23.78], [1.75, 9.381, 21.816], [5.284, 7.657, 18.113], [5.24, 2.884, 23.405], [8.349, 2.625, 17.917], [0.021, 10.448, 20.12], [3.642, 6.352, 18.247], [8.735, 4.132, 21.822], [6.998, 6.986, 23.831], [1.741, 4.131, 21.819], [7.04, 6.6, 18.365], [10.486, 4.178, 23.776], [3.489, 4.181, 23.777], [5.316, 10.334, 18.157], [3.487, 1.667, 16.234], [6.617, 9.421, 15.792], [0.723, 4.871, 14.118], [2.592, 9.14, 15.914], [0.162, 1.474, 17.562], [7.859, 2.711, 15.694], [7.008, 2.703, 20.057], [3.614, 0.987, 14.201], [1.588, 3.805, 11.966], [3.353, 4.79, 16.437], [8.143, 7.996, 10.708], [6.574, 4.196, 16.027], [5.865, 9.673, 11.421], [3.566, 1.001, 18.238], [2.873, 7.291, 16.601], [5.958, 5.604, 14.012], [9.868, 3.232, 15.694], [5.425, 3.702, 12.235]]}, "structure_after_r2SCAN": {"cell_angstrom": [10.5, 10.5, 29.0], "elements": "O Si O O Si O O O Si O O O Si Si O O Si O O Si Si Si O O O O O O O Si Si O O Si O Si Si O Si O O O O O O O Si O O Si O Si O Si O Si O O O Si O O O Si O O Si Si O O O O O O Hf O O Hf O Hf O Hf O O Hf O O O O O O Hf O O Hf Hf O O Hf O Hf O O O O O O Hf Hf Hf O Hf O Hf Hf O Hf O O O O Hf O O O Hf Hf O O Hf O O O Hf O O Hf O O O Hf O O O O Ba O Sc Ba Sc O Sc Ba O O O Ba Sc O O O O", "tags": "111010011110011110000000011011011100110100001000111110100110100100001011222122221211212122112121111122112111112221121122112212211222121112221221111111111111111111", "positions_angstrom": [[-0.041, 8.507, 12.405], [1.343, 8.61, 13.261], [6.012, 6.228, 9.093], [5.727, 4.44, 7.257], [2.505, 8.235, 10.598], [9.86, 3.636, 5.857], [4.069, 10.345, 7.596], [5.185, 0.79, 12.838], [2.079, 0.656, 10.665], [6.817, 3.74, 9.524], [1.994, 9.657, 10.046], [3.89, 1.062, 5.254], [5.192, 7.603, 6.041], [6.171, 2.053, 12.515], [0.987, 4.529, 9.699], [3.314, 5.656, 8.968], [1.659, 5.802, 9.115], [2.062, 2.992, 5.606], [9.553, 6.292, 6.015], [6.739, 4.906, 8.415], [4.602, 10.347, 6.051], [10.162, 10.208, 6.483], [0.714, 2.523, 7.794], [4.682, 3.587, 5.169], [3.867, 2.398, 7.512], [0.057, 5.464, 16.128], [2.3, 0.968, 12.199], [0.279, 1.008, 5.686], [8.735, 2.002, 9.112], [8.649, 8.75, 9.315], [3.622, 2.554, 5.892], [1.518, 7.069, 10.175], [7.946, 9.306, 12.857], [9.84, 4.408, 15.073], [6.201, 0.14, 6.218], [4.479, 6.776, 8.885], [9.009, 8.9, 11.762], [0.74, 1.465, 10.15], [4.22, 1.172, 8.538], [3.386, 1.253, 9.876], [7.399, 4.626, 5.281], [4.439, 8.884, 5.344], [8.222, 4.952, 7.728], [5.248, 6.187, 5.247], [5.853, 1.351, 8.897], [1.017, 6.368, 7.723], [5.783, 4.693, 5.665], [9.318, 7.638, 8.351], [3.222, 4.984, 13.364], [4.632, 4.166, 13.407], [2.613, 8.442, 12.195], [6.839, 5.158, 15.091], [1.556, 9.865, 14.27], [8.778, 4.847, 6.182], [7.256, 2.312, 13.642], [7.301, 9.563, 6.721], [8.658, 9.953, 5.942], [4.331, 2.856, 14.344], [6.726, 6.396, 16.075], [10.303, 7.266, 7.107], [7.002, 1.615, 11.134], [10.142, 0.188, 8.037], [4.367, 7.405, 7.412], [7.144, 2.152, 9.613], [7.586, 9.566, 8.324], [0.325, 8.695, 6.453], [10.347, 1.604, 8.805], [0.586, 2.57, 6.178], [8.378, 4.955, 14.578], [6.732, 8.081, 6.318], [9.382, 9.798, 10.374], [4.048, 7.907, 10.021], [8.518, 8.825, 21.635], [5.019, 6.102, 21.834], [1.52, 7.577, 23.22], [8.198, 9.899, 17.812], [3.261, 1.181, 23.644], [10.266, -0.26, 22.114], [5.012, 3.573, 21.637], [10.266, 4.989, 22.12], [8.433, 4.705, 17.958], [5.021, 7.576, 23.224], [6.281, 1.085, 16.212], [4.123, 9.357, 14.797], [6.767, -0.262, 22.121], [3.364, 4.504, 19.941], [6.765, 1.178, 23.649], [3.298, -0.492, 19.962], [10.269, 8.872, 23.587], [1.517, 6.102, 21.832], [1.475, 5.054, 18.268], [8.494, 3.295, 19.448], [1.516, 0.853, 21.828], [5.081, 4.555, 17.924], [8.513, 2.325, 23.225], [1.545, 8.79, 19.532], [2.213, 2.057, 18.583], [3.068, 7.4, 19.455], [6.711, 0.769, 18.309], [0.05, 7.515, 19.222], [1.513, 2.324, 23.221], [6.772, 8.872, 23.597], [6.734, 4.784, 19.941], [6.766, 9.985, 19.989], [3.268, 6.432, 23.644], [6.822, 7.505, 19.7], [1.539, 7.376, 14.28], [5.202, 3.448, 19.62], [2.012, 5.522, 15.039], [4.521, 2.895, 16.381], [10.265, 1.178, 23.645], [3.267, 4.989, 22.119], [8.518, 6.103, 21.833], [5.01, 8.538, 19.495], [1.389, 3.511, 19.566], [8.516, 0.855, 21.831], [10.079, 5.877, 18.162], [8.514, 7.239, 17.9], [3.271, 8.875, 23.595], [10.27, 6.43, 23.648], [10.232, 2.368, 19.437], [8.566, 8.715, 19.388], [5.024, 8.823, 21.639], [5.017, 0.851, 21.835], [4.854, 1.969, 18.261], [8.52, 7.576, 23.221], [6.766, 4.988, 22.122], [10.101, 4.828, 19.975], [1.917, 9.545, 17.607], [3.266, -0.261, 22.118], [6.756, 3.621, 23.598], [1.523, 8.824, 21.634], [5.042, 7.108, 18.004], [5.013, 2.326, 23.223], [8.143, 2.112, 17.735], [-0.21, 9.929, 19.933], [3.404, 5.833, 18.098], [8.507, 3.575, 21.64], [6.77, 6.428, 23.649], [1.513, 3.573, 21.638], [6.823, 6.103, 18.208], [10.258, 3.62, 23.594], [3.262, 3.624, 23.595], [5.108, 9.812, 17.95], [3.319, 1.233, 16.078], [6.547, 9.009, 15.602], [0.518, 4.526, 13.954], [2.543, 8.739, 15.787], [-0.031, 0.959, 17.36], [7.682, 2.316, 15.6], [6.8, 2.184, 19.873], [3.514, 0.633, 14.095], [1.476, 3.584, 11.85], [3.131, 4.354, 16.251], [8.113, 7.897, 10.652], [6.387, 3.802, 15.878], [5.837, 9.39, 11.441], [3.372, 0.516, 18.073], [2.66, 6.864, 16.484], [5.771, 5.252, 13.864], [9.688, 2.893, 15.571], [5.239, 3.388, 12.094]]}, "run_times": ["melt and quench of 2 cells with the learned potential PET-MAD, 64 runs (162 atoms): 1,989 to 7,762 s each on 4 vCPUs (AMD EPYC, Intel Xeon).", "r²SCAN relaxation, 128 runs (162 atoms): 109 to 644 s each on 16 vCPUs (AMD EPYC, Intel Xeon).", "HSE06 single point, 4 runs (162 atoms): 524 to 730 s each on 16 vCPUs (AMD EPYC)."]}